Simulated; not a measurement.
{"formula": "C9H8O4S", "space_group": "P-1", "property": "Bader charges", "method": {"name": "r²SCAN+rVV10, with Bader's analysis of the density", "program": "our DFT code", "known_error": "In our tests on over 100 crystals, our DFT code's and VASP's mean charges of an element differed by 0.01 e in the median, and by about 0.3 e at most, in perchlorates, where our DFT code's match a calculation with all the electrons."}, "notes": ["Sites are numbered by element in the order of the structure's list, and are given only where an element's atoms differ by 0.05 e or more.", "A Bader charge is not an oxidation state: in a salt it's usually smaller, and in an alloy it also counts how the atoms share the space.", "Our own script averages the atoms' charges, and gives any maximum of the density on a bond between two like atoms of a non-metal or metalloid to those atoms.", "The remaining notes are on the crystal's structure and ground state.", "In a crystal of molecules, the gap in r²SCAN+rVV10 was typically 35 to 45% narrower than by G₀W₀ in our tests."], "values": {"mean_charges_e": {"C": 0.32, "H": 0.23, "O": -1.24, "S": 0.21}, "charges_of_unlike_sites_e": {"C1": -0.03, "C2": -0.19, "C3": 0.0, "C4": 0.01, "C5": -0.14, "C6": -0.02, "C7": -0.02, "C8": 1.62, "C9": 1.68, "H1": 0.1, "H2": 0.1, "H3": 0.08, "H4": 0.12, "H5": 0.66, "H6": 0.05, "H7": 0.06, "H8": 0.65}, "mean_basin_volumes_Å3": {"C": 9.2, "H": 5.0, "O": 16.7, "S": 23.0}}, "structure": {"cell": {"a": 4.93, "b": 9.193, "c": 10.487, "alpha": 69.69, "beta": 80.23, "gamma": 78.25}, "sites": [["C", "2i", 0.0872, 0.4215, 0.276], ["C", "2i", 0.0892, 0.2974, 0.7901], ["C", "2i", 0.0874, 0.7147, 0.2957], ["C", "2i", 0.0865, 0.4475, 0.8001], ["C", "2i", 0.2469, 0.9794, 0.8264], ["C", "2i", 0.2593, 0.4361, 0.3607], ["C", "2i", 0.2587, 0.584, 0.369], ["C", "2i", 0.2612, 0.4692, 0.8898], ["C", "2i", 0.3555, 0.9956, 0.6797], ["H", "2i", 0.0314, 0.9586, 0.8485], ["H", "2i", 0.0823, 0.3081, 0.2672], ["H", "2i", 0.102, 0.8265, 0.3043], ["H", "2i", 0.3718, 0.8754, 0.8904], ["H", "2i", 0.3023, 0.9407, 0.5266], ["H", "2i", 0.3931, 0.3339, 0.4188], ["H", "2i", 0.3944, 0.6006, 0.4322], ["H", "2i", 0.3697, 0.6166, 0.9539], ["O", "2i", 0.2136, 0.933, 0.6228], ["O", "2i", 0.2356, 0.6136, 0.8922], ["O", "2i", 0.4204, 0.3594, 0.9597], ["O", "2i", 0.4394, 0.9419, 0.3789], ["S", "2i", 0.307, 0.1321, 0.884]], "relaxed_in": "r²SCAN+rVV10", "starting_structure": "a measured one from the Crystallography Open Database"}, "ground_state": {"method": "r²SCAN+rVV10", "program": "our DFT code", "energy_above_hull_meV_per_atom": 179, "magnetic_order": "none"}, "notes_on_the_results": {"notes": ["The remaining notes are on the crystal's structure and ground state.", "Its volume ends 7% smaller than in the measured structure from which it began. The calculation leaves out thermal and zero-point expansion."]}, "run_times": {"this_property": ["Our DFT code, r²SCAN+rVV10 single point with Bader charges (44 atoms, 96 k-points): 29 s on 16 vCPUs (Intel Xeon)."]}}